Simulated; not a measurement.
{"material": "Ir(001) on SrMoO₄(112) (scheelite structure)", "family": "metal films on oxides and halides", "design": {"metal": "Ir(001)", "substrate": "SrMoO4(112)"}, "interface": "Ir(001) on SrMoO₄(112) (scheelite structure)", "metal_structure": "fcc", "model": "A clean film on a clean face, at 0 K. It is strained to a common cell with at least six of its atoms to a layer, and never to a smaller one or a multiple of that, even where the two lattices match, so it usually meets the face at many different sites. The work of adhesion is the work to part them, or twice the metal's surface energy if that is less. The contact angle follows from it by the Young–Dupré equation.", "method": "r²SCAN+rVV10 with PAW at 450 eV, in the DFT code. The learned potential PET-MAD searched for the face's reconstruction and the film's placing, and DFT relaxed the lowest that it found, with the ceramic's lower half held and the film's outer layers rigid. There is no dipole correction. Each material's crystal and surface energy, and an insulator's band edges, were calculated once beforehand, and aren't among this design's timed runs.", "check_against_measurements": {"summary": "The work of adhesion was compared with published wetting, mostly read at second hand (Harding 1970, Ogino 1973, Li 1992, Gladkikh 2015, and others). Nearly all is of liquid drops, whose works were divided by 0.78, the median ratio of the liquids' measured tensions to the calculated surface energies. On 46 pairs, changes were 0.73 J/m² off, against 0.84 for predicting none, but changes of substrate alone were no better than predicting none, and Fe, Co and Ni on silica came out about 1 J/m² too low. So the least change is supported only for a change of metal. A single contact angle, fitted to all pairs, does better, at 0.60. Pairs that reacted in the laboratory were left out, though some are allowed here, such as Ti on MgO. The angle was not scored, and the height and the barrier are unchecked. Three pairs that were found later, on Y₂O₃ and BaTiO₃, were missed by 0.4 to 0.6 J/m², and leave those figures nearly as they are. Only 16 of the listed crystals were compared, so the rest are unchecked, as are films of Sb, Bi and compounds.", "properties": {"work of adhesion": {"bar": "missed, with an error in a change of 0.73 J/m² where at most 0.45 was allowed, and 73% of signs right where 80% were needed", "least_change_taken_as_resolved": "0.8 J/m²"}}, "failed": {"a work of adhesion's change between two substrates": "an error in a change of 0.68 J/m², against a bar of 0.45 and 0.60 for predicting no change"}}, "warnings": ["There is no Hubbard U, and no spin unless the metal is a magnet, so electrons that pass to the oxide's cations are poorly described."], "work_of_adhesion_J_per_m2": 0.99, "work_to_part_J_per_m2": 0.99, "work_to_part_before_sides_relax_J_per_m2": 1.58, "work_to_part_by_PET_MAD_J_per_m2": 0.43, "given_back_as_sides_relax_J_per_m2": {"film": 0.1, "ceramic": 0.49}, "contact_angle_degrees": 136, "metal_surface_energy_J_per_m2": 3.55, "ceramic_surface_energy_mean_of_both_faces_J_per_m2": 0.75, "first_layer_above_highest_ceramic_atom_angstrom": 1.5, "first_layer_to_nearest_ceramic_atom": {"Ir–O": {"least_angstrom": 2.02, "mean_angstrom": 2.78, "film_atoms": 15, "film_atoms_near_the_least": 7, "near_means_within_angstrom": 0.35}, "Ir–Sr": {"least_angstrom": 3.22, "mean_angstrom": 3.78, "film_atoms": 15, "film_atoms_near_the_least": 5, "near_means_within_angstrom": 0.35}, "Ir–Mo": {"least_angstrom": 2.76, "mean_angstrom": 3.79, "film_atoms": 15, "film_atoms_near_the_least": 1, "near_means_within_angstrom": 0.35}}, "in_the_top_angstrom_of_a_cell_of_the_bare_face": "2 O", "area_angstrom2": 107.5, "film_principal_strains": [0.0418, -0.0638], "angle_as_laid_between_film_shortest_in_plane_bond_and_face_shortest_repeat_degrees": 0.0, "k_mesh": [4, 2, 1], "electron_barrier_with_HSE06_edges_eV": 1.64, "ceramic_HSE06_gap_on_its_mesh_eV": 5.23, "barrier_range_over_the_middle_atoms_eV": 0.67, "barrier_definition": "The bulk's HSE06 conduction edge, lined up on the electrostatic potential at the slab's middle atoms, less the slab's r²SCAN+rVV10 Fermi level. The range is the span of those atoms' line-ups. That span is between single sites of a thin, relaxed slab, and isn't the mean's error. In 173 test designs the innermost atoms alone moved the mean by at most about 0.25 eV.", "bulk_HSE06_and_r2SCAN_edges_seconds_on_16_CPUs": 236, "crystals": ["SrMoO₄ is indexed in I41/a, with a = 5.385 Å, c = 11.894 Å, as DFT relaxed it. It started from the Crystallography Open Database's entry 4001303, which PET-MAD relaxed first."], "structure_relaxed_by_PET_MAD": {"cell_angstrom": [[-7.615, 0.0, 0.0], [0.0, -14.123, 0.0], [0.0, 0.0, 27.978]], "elements": ["O", "O", "O", "O", "O", "O", "O", "O", "Sr", "Sr", "Mo", "Mo", "Sr", "Sr", "Mo", "Mo", "O", "O", "O", "O", "O", "O", "O", "O", "O", "O", "O", "O", "O", "O", "O", "O", "Mo", "Mo", "Sr", "Sr", "Sr", "Sr", "Mo", "Mo", "O", "O", "O", "O", "O", "O", "O", "O", "O", "O", "O", "O", "O", "O", "O", "O", "Sr", "Sr", "Mo", "Mo", "Sr", "Sr", "Mo", "Mo", "O", "O", "O", "O", "O", "O", "O", "O", "Ir", "Ir", "Ir", "Ir", "Ir", "Ir", "Ir", "Ir", "Ir", "Ir", "Ir", "Ir", "Ir", "Ir", "Ir", "Ir", "Ir", "Ir", "Ir", "Ir", "Ir", "Ir", "Ir", "Ir", "Ir", "Ir", "Ir", "Ir", "Ir", "Ir", "Ir", "Ir", "Ir", "Ir", "Ir", "Ir", "Ir", "Ir", "Ir", "Ir", "Ir", "Ir", "Ir", "Ir", "Ir", "Ir", "Ir", "Ir", "Ir", "Ir", "Ir", "Ir", "Ir", "Ir", "Ir", "Ir", "Ir", "Ir", "Ir", "Ir"], "positions_angstrom": [[-1.672, -0.771, 5.5], [-1.672, -7.832, 5.5], [-1.371, -4.62, 6.338], [-1.371, -11.681, 6.338], [-7.15, -2.454, 6.568], [-7.15, -9.515, 6.568], [-6.095, -5.081, 6.823], [-6.095, -12.143, 6.823], [-3.707, -4.194, 7.239], [-3.707, -11.255, 7.239], [-1.956, -0.568, 7.163], [-1.956, -7.629, 7.163], [-5.834, -0.481, 7.258], [-5.834, -7.542, 7.258], [-7.544, -4.057, 7.159], [-7.544, -11.119, 7.159], [-3.451, -6.621, 7.301], [-3.451, -13.682, 7.301], [-2.409, -2.161, 7.852], [-2.409, -9.222, 7.852], [-0.489, -6.972, 7.988], [-0.489, -14.033, 7.988], [-5.3, -2.66, 8.649], [-5.3, -9.722, 8.649], [-0.297, -4.037, 8.914], [-0.297, -11.099, 8.914], [-5.249, -6.779, 9.538], [-5.249, -13.84, 9.538], [-3.442, -4.562, 9.692], [-3.442, -11.624, 9.692], [-2.374, -0.118, 10.152], [-2.374, -7.18, 10.152], [-5.711, -2.628, 10.372], [-5.711, -9.69, 10.372], [0.0, -6.159, 10.372], [0.0, -13.22, 10.372], [-1.904, -2.629, 10.372], [-1.904, -9.69, 10.372], [-3.808, -6.159, 10.372], [-3.808, -13.22, 10.372], [-7.122, -1.584, 10.569], [-7.145, -8.656, 10.655], [-6.095, -4.208, 11.108], [-6.059, -11.285, 11.09], [-4.289, -2.02, 11.258], [-4.279, -9.033, 11.18], [-1.495, -4.768, 11.978], [-1.627, -11.922, 11.821], [-4.159, -6.1, 12.12], [-4.192, -13.206, 12.123], [-1.323, -1.745, 12.696], [-1.492, -8.726, 12.65], [-7.141, -6.622, 12.952], [-7.277, -13.673, 13.246], [-6.179, -2.119, 13.511], [-6.109, -9.232, 13.265], [-3.692, -1.15, 13.594], [-3.8, -8.19, 13.589], [-1.928, -4.703, 13.687], [-2.014, -11.626, 13.526], [-5.731, -4.614, 13.591], [-5.777, -11.662, 13.629], [-7.651, -1.176, 13.804], [-7.582, -8.262, 13.436], [-3.364, -3.668, 13.791], [-3.455, -10.604, 13.567], [-2.306, -6.303, 14.386], [-2.473, -13.059, 14.525], [-0.462, -4.042, 14.545], [-0.56, -10.866, 14.161], [-0.256, -8.212, 15.209], [-1.488, -1.359, 15.158], [-10.28, -12.529, 16.602], [-10.299, -9.671, 16.781], [-10.299, -6.867, 16.704], [-10.314, -4.035, 16.834], [-10.298, -15.378, 16.781], [-7.701, -12.497, 16.787], [-7.73, -9.761, 16.731], [-7.717, -6.771, 16.756], [-7.741, -4.057, 16.641], [-7.628, -15.177, 16.493], [-12.828, -12.512, 16.78], [-12.79, -9.678, 16.773], [-12.815, -6.831, 16.761], [-12.79, -4.031, 16.798], [-12.805, -15.353, 16.791], [-11.538, -13.936, 18.62], [-11.533, -11.16, 18.621], [-11.538, -8.224, 18.63], [-11.555, -5.447, 18.677], [-11.553, -2.572, 18.668], [-9.012, -13.9, 18.648], [-9.012, -11.107, 18.607], [-9.009, -8.262, 18.626], [-9.01, -5.451, 18.628], [-9.003, -2.632, 18.643], [-6.489, -13.963, 18.621], [-6.468, -11.058, 18.641], [-6.468, -8.274, 18.639], [-6.493, -5.427, 18.613], [-6.5, -2.646, 18.616], [-10.28, -12.505, 20.561], [-10.28, -9.68, 20.561], [-10.28, -6.856, 20.561], [-10.28, -4.031, 20.561], [-10.28, -15.329, 20.561], [-7.742, -12.505, 20.561], [-7.742, -9.68, 20.561], [-7.742, -6.856, 20.561], [-7.742, -4.031, 20.561], [-7.742, -15.329, 20.561], [-12.819, -12.505, 20.561], [-12.819, -9.68, 20.561], [-12.819, -6.856, 20.561], [-12.819, -4.031, 20.561], [-12.819, -15.329, 20.561], [-11.55, -13.917, 22.478], [-11.55, -11.092, 22.478], [-11.55, -8.268, 22.478], [-11.55, -5.443, 22.478], [-11.55, -2.619, 22.478], [-9.011, -13.917, 22.478], [-9.011, -11.092, 22.478], [-9.011, -8.268, 22.478], [-9.011, -5.443, 22.478], [-9.011, -2.619, 22.478], [-6.473, -13.917, 22.478], [-6.473, -11.092, 22.478], [-6.473, -8.268, 22.478], [-6.473, -5.443, 22.478], [-6.473, -2.619, 22.478]]}, "structure_relaxed_by_DFT": {"cell_angstrom": [[-7.615, 0.0, 0.0], [0.0, -14.123, 0.0], [0.0, 0.0, 27.978]], "elements": ["O", "O", "O", "O", "O", "O", "O", "O", "Sr", "Sr", "Mo", "Mo", "Sr", "Sr", "Mo", "Mo", "O", "O", "O", "O", "O", "O", "O", "O", "O", "O", "O", "O", "O", "O", "O", "O", "Mo", "Mo", "Sr", "Sr", "Sr", "Sr", "Mo", "Mo", "O", "O", "O", "O", "O", "O", "O", "O", "O", "O", "O", "O", "O", "O", "O", "O", "Sr", "Sr", "Mo", "Mo", "Sr", "Sr", "Mo", "Mo", "O", "O", "O", "O", "O", "O", "O", "O", "Ir", "Ir", "Ir", "Ir", "Ir", "Ir", "Ir", "Ir", "Ir", "Ir", "Ir", "Ir", "Ir", "Ir", "Ir", "Ir", "Ir", "Ir", "Ir", "Ir", "Ir", "Ir", "Ir", "Ir", "Ir", "Ir", "Ir", "Ir", "Ir", "Ir", "Ir", "Ir", "Ir", "Ir", "Ir", "Ir", "Ir", "Ir", "Ir", "Ir", "Ir", "Ir", "Ir", "Ir", "Ir", "Ir", "Ir", "Ir", "Ir", "Ir", "Ir", "Ir", "Ir", "Ir", "Ir", "Ir", "Ir", "Ir", "Ir", "Ir"], "positions_angstrom": [[-1.672, -0.771, 5.5], [-1.672, -7.832, 5.5], [-1.371, -4.62, 6.338], [-1.371, -11.681, 6.338], [-7.15, -2.454, 6.568], [-7.15, -9.515, 6.568], [-6.095, -5.081, 6.823], [-6.095, -12.143, 6.823], [-3.707, -4.194, 7.239], [-3.707, -11.255, 7.239], [-1.956, -0.568, 7.163], [-1.956, -7.629, 7.163], [-5.834, -0.481, 7.258], [-5.834, -7.542, 7.258], [-7.544, -4.057, 7.159], [-7.544, -11.119, 7.159], [-3.451, -6.621, 7.301], [-3.451, -13.682, 7.301], [-2.409, -2.161, 7.852], [-2.409, -9.222, 7.852], [-0.489, -6.972, 7.988], [-0.489, -14.033, 7.988], [-5.3, -2.66, 8.649], [-5.3, -9.722, 8.649], [-0.297, -4.037, 8.914], [-0.297, -11.099, 8.914], [-5.249, -6.779, 9.538], [-5.249, -13.84, 9.538], [-3.442, -4.562, 9.692], [-3.442, -11.624, 9.692], [-2.374, -0.118, 10.152], [-2.374, -7.18, 10.152], [-5.711, -2.628, 10.372], [-5.711, -9.69, 10.372], [0.0, -6.159, 10.372], [0.0, -13.22, 10.372], [-1.904, -2.629, 10.372], [-1.904, -9.69, 10.372], [-3.808, -6.159, 10.372], [-3.808, -13.22, 10.372], [-7.124, -1.587, 10.539], [-7.15, -8.656, 10.609], [-6.087, -4.216, 11.086], [-6.046, -11.294, 11.064], [-4.291, -2.003, 11.241], [-4.279, -9.014, 11.156], [-1.495, -4.785, 11.964], [-1.622, -11.931, 11.764], [-4.154, -6.09, 12.114], [-4.203, -13.2, 12.111], [-1.332, -1.703, 12.626], [-1.492, -8.669, 12.602], [-7.1, -6.625, 12.902], [-7.292, -13.65, 13.208], [-6.19, -2.098, 13.452], [-6.108, -9.251, 13.171], [-3.698, -1.137, 13.573], [-3.814, -8.188, 13.582], [-1.947, -4.703, 13.675], [-1.999, -11.62, 13.474], [-5.738, -4.592, 13.582], [-5.755, -11.661, 13.624], [-7.665, -1.16, 13.754], [-7.565, -8.262, 13.386], [-3.367, -3.652, 13.716], [-3.423, -10.583, 13.475], [-2.337, -6.308, 14.39], [-2.513, -13.041, 14.466], [-0.458, -4.009, 14.472], [-0.548, -10.833, 14.084], [-0.228, -8.217, 15.157], [-1.47, -1.302, 15.093], [-10.268, -12.495, 16.545], [-10.284, -9.688, 16.705], [-10.283, -6.847, 16.574], [-10.298, -4.046, 16.743], [-10.298, -15.379, 16.705], [-7.694, -12.532, 16.697], [-7.722, -9.783, 16.654], [-7.703, -6.752, 16.665], [-7.731, -4.072, 16.556], [-7.641, -15.262, 16.513], [-12.809, -12.518, 16.688], [-12.786, -9.699, 16.691], [-12.804, -6.84, 16.669], [-12.791, -4.046, 16.707], [-12.785, -15.34, 16.695], [-11.521, -13.945, 18.528], [-11.522, -11.178, 18.523], [-11.52, -8.216, 18.501], [-11.543, -5.462, 18.56], [-11.54, -2.589, 18.552], [-8.997, -13.882, 18.544], [-9.0, -11.13, 18.51], [-8.991, -8.256, 18.5], [-9.001, -5.46, 18.534], [-8.993, -2.664, 18.544], [-6.469, -13.962, 18.523], [-6.45, -11.069, 18.539], [-6.453, -8.291, 18.527], [-6.47, -5.435, 18.52], [-6.489, -2.633, 18.498], [-10.266, -12.515, 20.48], [-10.266, -9.69, 20.48], [-10.266, -6.866, 20.48], [-10.266, -4.041, 20.48], [-10.266, -15.339, 20.48], [-7.728, -12.515, 20.48], [-7.728, -9.69, 20.48], [-7.728, -6.866, 20.48], [-7.728, -4.041, 20.48], [-7.728, -15.339, 20.48], [-12.804, -12.515, 20.48], [-12.804, -9.69, 20.48], [-12.804, -6.866, 20.48], [-12.804, -4.041, 20.48], [-12.804, -15.339, 20.48], [-11.535, -13.927, 22.398], [-11.535, -11.102, 22.398], [-11.535, -8.278, 22.398], [-11.535, -5.453, 22.398], [-11.535, -2.629, 22.398], [-8.997, -13.927, 22.398], [-8.997, -11.102, 22.398], [-8.997, -8.278, 22.398], [-8.997, -5.453, 22.398], [-8.997, -2.629, 22.398], [-6.458, -13.927, 22.398], [-6.458, -11.102, 22.398], [-6.458, -8.278, 22.398], [-6.458, -5.453, 22.398], [-6.458, -2.629, 22.398]]}, "run_times": ["search of a film's placings with PET-MAD (132 atoms): 133 s on 16 vCPUs (AMD EPYC).", "r²SCAN+rVV10 relaxation of a slab, 5 runs (60 to 132 atoms): 101 to 871 s each on 16 vCPUs (AMD EPYC, Intel Xeon).", "r²SCAN+rVV10 levels of a slab (132 atoms): 137 s on 16 vCPUs (AMD EPYC)."]}